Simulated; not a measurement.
{"subject": "Diffusion of one Nb adatom at an A step (with a square microfacet) of Re(0001)", "series": ["Adatoms at an A step (with a square microfacet) of Re(0001), in which the adatom changes", "Nb adatoms at an A step (with a square microfacet) of metals' close-packed faces, in which the substrate's metal changes"], "substrate": "The cell has Re₁₀₈ and one adatom, in 8.25 × 19.58 Å at 90°, and is 24.9 Å high. It was cut from the hcp crystal (a = 2.752 Å in r²SCAN+rVV10, and r²SCAN+rVV10's c/a of 1.618), with close-packed rows along x, and its lowest 54 atoms are held. The slab is the vicinal (1 0 -1 8) face, whose straight steps have no kinks and lie only four or five rows apart. The clean slab was relaxed in each semilocal method, also from one random shake, which found nothing lower by over 0.02 eV. No other reconstruction was tried, whatever the real face does.", "method": {"r²SCAN+rVV10": "Plane-wave PAW in the DFT code, with a cutoff of 450 eV (the middle of a smooth one), 4 × 2 k-points shifted off Γ, Gaussian smearing of 0.15 eV extrapolated to zero, and a dipole correction. Sites and saddles were run without spin, unless a test of each found a lower magnetic state. Each site and saddle is converged to 0.03 eV/Å on DFT's own forces, and each saddle's DFT curvature along its path is negative or nearly zero, unless a doubt says otherwise. Forces had an SCF tolerance of 1e-6 eV an atom, which is looser than the default. Each energy had the default, and the program's search for lower electronic states.", "PBEsol": "Converged in the same way at its own lattice constant (-0.0%), with a cutoff of 420 eV. Its points began at r²SCAN+rVV10's, and it had no search of its own for other sites or paths.", "RPBE": "Converged in the same way at its own lattice constant (+1.2%), with a cutoff of 420 eV. Its points began at r²SCAN+rVV10's, and it had no search of its own for other sites or paths.", "search": "The learned potential PET-MAD-S v1.6.0, corrected to this case's 44 r²SCAN+rVV10 points, proposed the structures. From 17 unlike places it found 7 sites and traced 7 paths between sites, and 3 exchanges with one surface atom, of which DFT followed the lowest if it came within about 0.6 eV of the hops. Every energy here is DFT's, but which sites a saddle joins, and the stability of each point in other directions, rest on that corrected potential.", "left_out": "The energies have no zero-point or thermal part, and no spin–orbit coupling. The cell is neutral, and the surface has no defects but those named."}, "known_errors": ["Against 5 measured barriers along steps, r²SCAN+rVV10's median error is 35% (0.27 eV), and against 10 measured Ehrlich–Schwoebel barriers it is 0.15 eV (120% of their mean size), with 0.68 eV the worst. PBEsol's are 39% and 136%, and RPBE's 30% and 98%. Always guessing the median measured value would err by 18% and 0.05 eV (44%), so both miss our marks. It was noticed afterwards that one measured descent probably counts from a trap at the step's brink. Counted so, r²SCAN+rVV10's median error falls to 0.10 eV (85%), which still misses. Real steps have kinks, at which descent can be easier. On flat faces, mostly of metals, r²SCAN+rVV10's barriers have a median error of 26% against 87 measurements, which misses our mark of 20%.", "Against 26 measured adsorption energies of metal atoms, nearly all on metals, r²SCAN+rVV10's median error is 26% (0.53 eV; always guessing the measured median gives 15%), and it binds too strongly in 21. That misses our mark of 10%.", "A harder search from other starts, begun on another potential, was made for 7 random cases of this sort (1 slower one had not ended, and may do worse). It changed none of 27 barriers by over 0.03 eV, and 1 more had a value in only one of the searches. Rearranged structures are only met by chance, and it met one over 0.1 eV below the usual search's lowest in none of those cases.", "In 4 random cases at steps, one more layer with a finer k-mesh and more vacuum changed barriers by a mean of 0.02 eV (4% of their mean size) and at most 0.05 eV, and adsorption energies by a mean of 0.01 eV (1% or less of their mean size) and at most 0.01 eV. It changed one case's Ehrlich–Schwoebel barriers by more, from +0.09 to -0.06 eV by a hop, and from -0.07 to -0.16 by exchange. Wider terraces weren't tried. "], "meanings": "An adsorption energy is from the clean slab and the free atom, and is negative where the atom binds. The terrace's hop runs along the step, between the first and second rows behind the edge's own. A barrier for descending counts from the lowest site at the brink, or from the terrace's if the brink has none. An Ehrlich–Schwoebel barrier is the descent's saddle less that of the terrace's hop. In an exchange the adatom takes the place of an atom of the edge, and pushes it out to the step's foot. Exchange on the terrace and along the foot isn't covered, though on some (100) faces it is the terrace's easier move.", "energies_eV": {"barrier for hopping along the step's foot": {"r²SCAN+rVV10": 0.469, "PBEsol": 0.519, "RPBE": 0.488}, "barrier for descending by a hop": {"r²SCAN+rVV10": 0.864, "PBEsol": 0.911, "RPBE": 0.825}, "Ehrlich–Schwoebel barrier, by a hop": {"r²SCAN+rVV10": 0.844, "PBEsol": 0.847, "RPBE": 0.76}, "barrier for descending by exchange": {"r²SCAN+rVV10": 0.605, "PBEsol": 0.601, "RPBE": 0.627}, "Ehrlich–Schwoebel barrier, by exchange": {"r²SCAN+rVV10": 0.585, "PBEsol": 0.536, "RPBE": 0.562}, "adsorption energy at the step's foot": {"r²SCAN+rVV10": -7.448, "PBEsol": -8.284, "RPBE": -6.938}}, "agreement_between_methods": ["The barrier for hopping along the step's foot spans 0.050 eV among these 3 methods, or 10% of their mean size.", "The adsorption energy at the step's foot spans 1.346 eV among these 3 methods, or 18% of their mean size.", "Of descent by a hop and descent by exchange, descent by exchange is lower in r²SCAN+rVV10, PBEsol and RPBE.", "They agree on the sign of each energy that more than one of them gives."], "rates_per_second": {"about": "At 25, 100, 250 and 400 °C, for crossing one copy of that saddle from the site that its barrier counts from, by transition-state theory with no tunnelling or recrossing. Every method takes r²SCAN+rVV10's prefactors, which treat the adatom alone, on a held slab, as a quantum harmonic oscillator. The prefactors haven't been checked against measurements, and an error of 0.1 eV in a barrier changes a rate 49-fold at 25 °C and 5.6-fold at 400 °C.", "hopping on the terrace": {"prefactor": "2.6e12, 2.5e12, 2.5e12, 2.5e12 (from vibrations of 3.1, 3.4 and 7.7 THz at the site, and 4.2 and 7.5 THz across the saddle)", "r²SCAN+rVV10": "6.7e6, 8.9e7, 1.7e9, 8.6e9", "PBEsol": "7.0e6, 9.2e7, 1.7e9, 8.7e9", "RPBE": "1.6e7, 1.8e8, 2.7e9, 1.3e10", "fastest_over_slowest": "2.4, 2, 1.6, 1.5"}, "hopping along the step's foot": {"prefactor": "3.8e12, 3.8e12, 3.7e12, 3.7e12 (from vibrations of 3.5, 4.0 and 6.0 THz at the site, and 3.2 and 6.8 THz across the saddle)", "r²SCAN+rVV10": "4.4e4, 1.7e6, 1.1e8, 1.2e9", "PBEsol": "6.3e3, 3.7e5, 3.7e7, 4.9e8", "RPBE": "2.1e4, 9.6e5, 7.4e7, 8.3e8", "fastest_over_slowest": "7, 4.7, 3, 2.4"}, "descending by a hop": {"prefactor": "2.6e12, 2.6e12, 2.6e12, 2.6e12 (from vibrations of 3.0, 3.4 and 7.4 THz at the site, and 4.0 and 7.2 THz across the saddle)", "r²SCAN+rVV10": "6.6e-3, 5.6e0, 1.2e4, 8.9e5", "PBEsol": "1.1e-3, 1.3e0, 4.4e3, 4.0e5", "RPBE": "3.0e-2, 1.9e1, 3.0e4, 1.7e6", "fastest_over_slowest": "28, 15, 6.7, 4.4"}, "descending by exchange": {"prefactor": "2.6e12, 2.5e12, 2.5e12, 2.5e12 (assumed to be that for hopping on the terrace, so these rates may be tenfold off or more)", "r²SCAN+rVV10": "1.5e2, 1.7e4, 3.8e6, 7.5e7", "PBEsol": "1.8e2, 1.9e4, 4.1e6, 8.0e7", "RPBE": "6.4e1, 8.7e3, 2.3e6, 5.1e7", "fastest_over_slowest": "2.8, 2.2, 1.8, 1.6"}}, "sites_and_saddles_in_r²SCAN+rVV10": {"terrace site": {"nearest_neighbours_A": "1 Re at 2.48, 2 Re at 2.50", "distance_beyond_the_edge's_row_A": -3.17, "height_over_the_edge's_row_A": 2.02, "most_displaced_atom_of_the_slab": "Re, by 0.10 Å", "adatom's_Bader_charge_e": 0.67, "adatom's_Hirshfeld_moment_muB": 0.0, "change_in_the_work_function_eV": -0.44, "atoms_around_the_adatom_A": "Nb 0.00 0.00 0.00; Re 0.00 -1.15 -2.20; Re -1.41 1.27 -1.63; Re 1.41 1.27 -1.63; Re -2.74 -1.06 -2.21; Re 2.74 -1.06 -2.21; Re 0.00 3.51 -1.27; Re 0.00 0.92 -3.87"}, "saddle on the terrace": {"nearest_neighbours_A": "1 Re at 2.41, 1 Re at 2.43, 1 Re at 2.80", "distance_beyond_the_edge's_row_A": -3.56, "height_over_the_edge's_row_A": 1.99, "most_displaced_atom_of_the_slab": "Re, by 0.17 Å", "adatom's_Bader_charge_e": 0.63, "adatom's_Hirshfeld_moment_muB": 0.0, "change_in_the_work_function_eV": -0.45, "adatom's_rough_share_of_the_motion_along_the_path": 0.92, "atoms_around_the_adatom_A": "Nb 0.00 0.00 0.00; Re -0.52 1.78 -1.55; Re 0.96 -0.77 -2.10; Re -1.84 -0.70 -2.00; Re 2.25 1.59 -1.53; Re -3.26 1.61 -1.61; Re -0.49 -3.01 -2.68; Re 0.89 1.31 -3.76"}, "site at the brink": {"energy_over_the_terrace_site_eV": 0.31, "nearest_neighbours_A": "1 Re at 2.46, 2 Re at 2.50", "distance_beyond_the_edge's_row_A": -0.72, "height_over_the_edge's_row_A": 1.91, "most_displaced_atom_of_the_slab": "Re, by 0.16 Å", "adatom's_Bader_charge_e": 0.62, "adatom's_Hirshfeld_moment_muB": 0.0, "change_in_the_work_function_eV": -0.36, "atoms_around_the_adatom_A": "Nb 0.00 0.00 0.00; Re 0.00 -1.25 -2.12; Re 1.52 1.12 -1.63; Re -1.52 1.12 -1.63; Re 2.73 -1.15 -2.15; Re -2.73 -1.15 -2.15; Re 0.00 0.82 -3.81"}, "saddle of the descent by a hop": {"energy_over_the_terrace_site_eV": 1.174, "nearest_neighbours_A": "2 Re at 2.36", "distance_beyond_the_edge's_row_A": 0.86, "height_over_the_edge's_row_A": 1.62, "most_displaced_atom_of_the_slab": "Re, by 0.14 Å", "adatom's_Bader_charge_e": 0.59, "adatom's_Hirshfeld_moment_muB": 0.0, "change_in_the_work_function_eV": -0.48, "adatom's_rough_share_of_the_motion_along_the_path": 0.93, "atoms_around_the_adatom_A": "Nb 0.00 0.00 0.00; Re 1.49 -0.56 -1.74; Re -1.49 -0.55 -1.74; Re 0.00 -2.82 -2.15; Re -1.38 1.61 -3.36; Re 1.38 1.61 -3.36; Re 0.00 -0.78 -3.90"}, "saddle of the descent by exchange": {"energy_over_the_terrace_site_eV": 0.915, "nearest_neighbours_A": "1 Re at 2.47, 1 Re at 2.48, 1 Re at 2.69, 1 Re at 2.82", "distance_beyond_the_edge's_row_A": -0.66, "height_over_the_edge's_row_A": 1.3, "most_displaced_atom_of_the_slab": "Re, by 1.30 Å, with its neighbours 1 Re at 2.40, 1 Re at 2.45, 1 Nb at 2.48, 1 Re at 2.60, 1 Re at 2.77 Å", "adatom's_Bader_charge_e": 0.66, "adatom's_Hirshfeld_moment_muB": 0.0, "change_in_the_work_function_eV": -0.25, "adatom's_rough_share_of_the_motion_along_the_path": 0.27, "atoms_around_the_adatom_A": "Nb 0.00 0.00 0.00; Re 1.15 -1.53 -1.56; Re -1.09 1.95 -1.07; Re -1.66 -1.45 -1.54; Re 2.41 0.96 -1.10; Re 1.04 0.62 -3.15; Re -3.21 0.72 -1.01; Re -1.67 0.63 -3.23; Re -0.30 -1.67 -3.80"}, "site at the step's foot": {"nearest_neighbours_A": "2 Re at 2.57, 2 Re at 2.58, 1 Re at 3.04", "distance_beyond_the_edge's_row_A": 1.93, "height_over_the_edge's_row_A": 0.09, "most_displaced_atom_of_the_slab": "Re, by 0.26 Å", "adatom's_Bader_charge_e": 0.77, "adatom's_Hirshfeld_moment_muB": 0.0, "change_in_the_work_function_eV": -0.13, "atoms_around_the_adatom_A": "Nb 0.00 0.00 0.00; Re 1.47 -2.07 -0.41; Re -1.47 -2.07 -0.41; Re 1.44 0.19 -2.12; Re -1.44 0.19 -2.12; Re 0.00 2.54 -1.67; Re 0.00 -2.12 -2.60; Re 2.74 2.52 -1.71; Re -2.74 2.52 -1.72"}, "saddle along the step's foot": {"energy_over_the_terrace_site_eV": -0.659, "nearest_neighbours_A": "1 Re at 2.43, 1 Re at 2.66, 2 Re at 2.74", "distance_beyond_the_edge's_row_A": 2.67, "height_over_the_edge's_row_A": -0.1, "most_displaced_atom_of_the_slab": "Re, by 0.29 Å", "adatom's_Bader_charge_e": 0.8, "adatom's_Hirshfeld_moment_muB": 0.0, "change_in_the_work_function_eV": -0.2, "adatom's_rough_share_of_the_motion_along_the_path": 0.91, "atoms_around_the_adatom_A": "Nb 0.00 0.00 0.00; Re 0.00 -0.64 -2.34; Re 0.00 -2.62 -0.44; Re 1.39 1.73 -1.60; Re -1.39 1.73 -1.60; Re -2.78 -0.55 -2.00; Re 2.78 -0.55 -2.00; Re -2.71 -2.60 -0.49; Re 2.71 -2.60 -0.49; Re 0.00 4.01 -1.15; Re -1.40 -2.93 -2.67; Re 1.40 -2.93 -2.67"}}, "clean_surface": {"work_function_eV": {"r²SCAN+rVV10": 4.76, "PBEsol": 4.76, "RPBE": 4.5}}, "free_atom": {"moment_muB": {"r²SCAN+rVV10": 5.0, "PBEsol": 5.0, "RPBE": 5.0}, "has_fractional_occupations_in": ["PBEsol"]}, "run_times": ["r²SCAN+rVV10 relaxation of a bulk metal in the DFT code (2 atoms): 15 s on 8 vCPUs (AMD EPYC).", "r²SCAN+rVV10 relaxation of a clean slab (108 atoms): 1,430 s on 16 vCPUs (Intel Xeon).", "search for sites and paths on the learned potential PET-MAD-S v1.6.0 (109 atoms): 508 s on 8 vCPUs (Intel Xeon).", "r²SCAN+rVV10 single points that steer the search in the DFT code, 6 runs (109 atoms): 16 to 34 s each on one H100.", "search for sites and paths on the learned potential PET-MAD-S v1.6.0, corrected to the DFT points so far, 4 runs (109 atoms): 294 to 621 s each on 8 vCPUs (AMD EPYC, Intel Xeon).", "r²SCAN+rVV10 points that settle a minimum, and its search for lower states, in the DFT code, 4 runs (109 atoms): 72 to 108 s each on one H100.", "r²SCAN+rVV10 points that settle a saddle, and its search for lower states, in the DFT code, 4 runs (109 atoms): 81 to 113 s each on one H100.", "r²SCAN+rVV10 single point of a clean slab, with the search for lower states, in the DFT code (108 atoms): 2,062 s on 16 vCPUs (Intel Xeon).", "r²SCAN+rVV10 states of a free atom in the DFT code (1 atoms): 89 s on 8 vCPUs (AMD EPYC).", "r²SCAN+rVV10 single points for the adatom's vibrations in the DFT code, 6 runs (109 atoms): 30 to 46 s each on one H100.", "PBEsol relaxation of a bulk metal in the DFT code (2 atoms): 9 s on 8 vCPUs (AMD EPYC).", "PBEsol relaxation of a clean slab, 2 runs (108 atoms): 100 to 880 s each on 16 vCPUs (Intel Xeon 6975P-C).", "PBEsol single point of a clean slab, with the search for lower states, in the DFT code (108 atoms): 758 s on 16 vCPUs (Intel Xeon).", "PBEsol states of a free atom in the DFT code (1 atoms): 28 s on 8 vCPUs (AMD EPYC).", "PBEsol points that settle a minimum, and its search for lower states, in the DFT code, 3 runs (109 atoms): 42 to 68 s each on one H100.", "PBEsol points that settle a saddle, and its search for lower states, in the DFT code, 4 runs (109 atoms): 49 to 59 s each on one H100.", "RPBE relaxation of a bulk metal in the DFT code (2 atoms): 8 s on 8 vCPUs (AMD EPYC).", "RPBE relaxation of a clean slab, 2 runs (108 atoms): 94 to 1,008 s each on 16 vCPUs (Intel Xeon, Intel Xeon 6975P-C).", "RPBE single point of a clean slab, with the search for lower states, in the DFT code (108 atoms): 627 s on 16 vCPUs (Intel Xeon).", "RPBE states of a free atom in the DFT code (1 atoms): 17 s on 8 vCPUs (AMD EPYC).", "RPBE points that settle a minimum, and its search for lower states, in the DFT code, 3 runs (109 atoms): 46 to 70 s each on one H100.", "RPBE points that settle a saddle, and its search for lower states, in the DFT code, 4 runs (109 atoms): 51 to 62 s each on one H100."]}